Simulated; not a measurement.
{"formula": "SrMg3TiN4", "space_group": "Cm", "property": "band gap under pressure", "method": {"name": "r²SCAN, from cells of slightly less and more volume with the shape and atoms relaxed, at 0 K", "program": "dft", "known_error": "In our tests of r²SCAN on nine mostly stiff crystals without moments, the gap's dE/d ln V was on average 1.0 eV from the measured one and its dE/dP 7 meV per GPa, though a soft crystal's error per GPa can be many times that."}, "notes": ["The remaining notes are on the crystal's structure and ground state.", "The gap in r²SCAN is typically 20 to 30% too narrow, by our tests."], "caution": "Some of these results are doubtful; see the notes after them.", "structure": {"cell": {"a": 11.71, "b": 3.438, "c": 8.337, "beta": 134.07}, "sites": [["Sr", "2a", 0, 0, 0], ["Mg", "2a", 0.1741, 0, 0.8271], ["Mg", "2a", 0.366, 0, 0.5538], ["Mg", "2a", 0.8147, 0, 0.1869], ["Ti", "2a", 0.6309, 0, 0.4469], ["N", "2a", 0.2095, 0, 0.6151], ["N", "2a", 0.4136, 0, 0.1782], ["N", "2a", 0.5907, 0, 0.8559], ["N", "2a", 0.7439, 0, 0.3594]], "relaxed_in": "r²SCAN", "starting_structure": "a calculated one, made by putting other elements into a structure from the Materials Project or the Crystallography Open Database and relaxing it with the learned potential PET-OMat"}, "values": {"gap_slope_with_pressure_meV_per_GPa": 7.4, "gap_slope_with_log_volume_eV": -0.84, "least_direct_gap_slope_with_log_volume_eV": -3.47, "hydrostatic_bulk_modulus_GPa": 114}, "ground_state": {"method": "r²SCAN", "program": "dft", "energy_above_hull_meV_per_atom": 35, "band_gap_eV": 2.71, "magnetic_order": "none"}, "notes_on_the_results": {"notes": ["With 2% less and more volume (steps of 0.02 in ln V), and the shape and atoms relaxed, the pressure changes by +2.37 and −2.18 GPa, which is a bulk modulus of 114 GPa. Each 1% of volume changes a by 0.30%, b by 0.30% and c by 0.37%, and the angles too.", "The r²SCAN gap changes by +17 meV when squeezed and by −16 meV when stretched, so dE/d ln V is −0.84 eV and dE/dP is 7.4 meV per GPa.", "The least direct gap changes by +67 meV when squeezed and by −71 meV when stretched, so its dE/d ln V is −3.47 eV and its dE/dP is 30.5 meV per GPa.", "A slope of under 1 eV in the volume is within the method's error, so even its sign is unsure.", "The remaining notes are on the crystal's structure and ground state.", "The crystal lies 35 meV per atom above another structure of this formula, one built by analogy with a form of SrMg₃SiN₄, in space group I4_1/a."]}, "run_times": {"this_property": ["r²SCAN relaxation in a fixed cell, 7 runs (9 atoms, 375 k-points): from 11 s (2 steps) to 24 s (4 steps) on 16 vCPUs (AMD EPYC), summing to 2.1 min.", "r²SCAN single point with band energies, 3 runs (9 atoms, 81 k-points, bands at 68 k-points): 11 to 13 s each on 4 vCPUs (AMD EPYC), summing to 36 s.", "Together these used 37 vCPU-minutes."]}}